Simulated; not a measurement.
{"step": "CH3CH2CH2CH3* → CH3CH2CH2CH2* + H*", "face": "Ir(211)", "about": "Part of a network of reactions for the thermal atomic layer deposition of Ir on itself. The slab was cut from the crystal at rev-vdW-DF2's lattice (a = 3.859 Å), and is 8.5 Å thick, with its lowest 50% of atoms held. It has (111) terraces three atoms wide, between (100) steps. In rev-vdW-DF2's tests of this slab with Cl, CO and an adatom, a finer k-mesh than the energies' moved an energy of adsorption by up to 0.008 eV (0.4%), a wider cell (where the site was the same) by 0.009 eV (0.5%), and more held layers by 0.02 eV (1.2%), where the percentages are of those energies' mean size.", "method": "Plane-wave PAW DFT in our DFT code. rev-vdW-DF2 made the structures and vibrations, from starts that learned potentials proposed, and r²SCAN+rVV10, optB88-vdW and RPBE are single points on those structures. optB88-vdW is close kin to rev-vdW-DF2, so their agreement shows little, and RPBE has no dispersion, so it binds large fragments too weakly. A star marks what is adsorbed. Each fragment is alone in its cell on a clean face, where a film that grows is crowded and rough. Energies are electronic, with no zero-point energy unless they say so. The slab is Ir72, with its lowest 36 atoms held, in a cell of 1.09 nm² by 27.5 Å, with a dipole correction. Its k-mesh is 2×2 shifted for structures and 3×3 shifted for energies, which are extrapolated from a Gaussian smearing of 0.2 eV. Each energy had a search for lower electronic states. rev-vdW-DF2's also tested for a magnet, and the other methods have spin only where it found one. Wavenumbers are with the slab held still, so by the reduced mass the stretch of a bond to one of its atoms is too low, by up to about half where that atom is much the lighter. Reactants and products are each at their lowest found, and apart, from runs that aren't among those timed here. Free molecules and solids were relaxed in rev-vdW-DF2 too, in cells and meshes of their own, and each method has one cutoff for them and the slab. Atoms count as bonded within 1.22 times the sum of their covalent radii plus 0.1 Å, and hollows of different stacking aren't told apart.", "search": "The learned potential PET-MAD began 18 scans and 40 guesses with the bonds half made, and refined the lowest, which it also tried at 24 other places. Another learned potential climbed from 32 copies of the lowest tops. DFT tried 4 of the lowest paths, and a lower one may exist. Moves between sites and conformers are taken to be faster than the step. One calculator jumped between all these structures, which is the likely cause of any warning on its trajectory's energy.", "known_errors": ["Against 15 barriers of small molecules on Ru, Rh, Ir and NiAl, derived from measurements (three are those of functionals that match molecular beams, one of them RPBE), the mean absolute error was 0.41 eV (46% of the mean size) in rev-vdW-DF2, 0.50 (55%) in r²SCAN+rVV10, 0.35 (39%) in optB88-vdW and 0.16 (18%) in RPBE. On average rev-vdW-DF2 put the 7 from the gas 0.56 eV (77%) too low, the 5 splittings on the surface 0.29 eV (31%) too low and the 3 recombinations 0.28 eV (22%) too high. In rev-vdW-DF2, 29 differences between them of over 0.2 eV (0.87 on average) were 58% off, and 86% had the right sign. So rev-vdW-DF2 missed our pass mark (0.2 eV and 25%, with differences under 50% off and 85% right in sign). RPBE met it. Trends between faces are barely tested. No measured case had a halogen, a precursor or a large ligand, or was on Mo or a silicide.", "A random 162 steps were searched again on PET-MAD alone, about three times as hard and from another seed. In rev-vdW-DF2 its top was over 0.1 eV lower (about 14% of a typical barrier) in 24, and that much higher in 11. Only 10 of the lower ones were converged saddles that lead to the products, and those were at most 0.5 eV lower.", "As a test of the program alone, VASP made r²SCAN+rVV10 single points on the same structures for 1099 steps of smaller fragments without spin. Its barriers differed from our DFT code's by a mean 0.004 eV (0.6% of their mean size), and by at most 0.03."], "outcome": "The top is a saddle that was converged on DFT's forces, with a negative curvature along its mode. DFT relaxations from its two sides gave the structures before and after it. Those could stop at 0.05 eV/Å, so either may be a shelf and no true minimum.", "top_above_the_reactants_eV": {"rev-vdW-DF2": 0.32, "r²SCAN+rVV10": 0.23, "optB88-vdW": 0.42, "RPBE": 0.47, "range": "0.24 eV, 67% of their mean size (0.19 eV without RPBE)"}, "top_above_the_free_molecule_eV": {"rev-vdW-DF2": -0.36, "r²SCAN+rVV10": -0.62, "optB88-vdW": -0.34, "RPBE": 0.72, "range": "1.34 eV, 263% of their mean size (0.28 eV without RPBE)", "signs": "differ, but only by RPBE's"}, "reaction_energy_eV": {"rev-vdW-DF2": -0.66, "r²SCAN+rVV10": -0.85, "optB88-vdW": -0.52, "RPBE": -0.53, "range": "0.33 eV, 52% of their mean size (0.33 eV without RPBE)", "signs": "agree"}, "rates": {"about": "By transition-state theory, at kT/h over the highest in free energy of the top and the two sides, with no tunnelling, diffusion or count of equivalent paths. Where two fragments meet, a constant is per site, and is to be multiplied by both coverages. The adsorbate's atoms vibrate harmonically on a rigid slab, with imaginary modes and those under 50 cm⁻¹ raised to that, which understates the entropy of what is loosely bound.", "°C": [200, 300, 400], "forward": {"rev-vdW-DF2_zero_point_change_to_the_top_eV": -0.09, "rev-vdW-DF2_prefactor_over_the_top_at_300_°C_per_s": "1.1e+12", "log10_rate_constant_per_s": {"rev-vdW-DF2": [9.5, 10.0, 10.3], "r²SCAN+rVV10": [10.4, 10.7, 11.0], "optB88-vdW": [8.5, 9.1, 9.6], "RPBE": [8.0, 8.7, 9.2], "range": [2.4, 2.0, 1.8], "range_without_RPBE": [1.9, 1.6, 1.4]}}, "backward": {"rev-vdW-DF2_zero_point_change_to_the_top_eV": 0.0, "rev-vdW-DF2_prefactor_over_the_top_at_300_°C_per_s": "1.1e+13", "log10_rate_constant_per_s": {"rev-vdW-DF2": [2.6, 4.4, 5.8], "r²SCAN+rVV10": [1.4, 3.5, 4.9], "optB88-vdW": [3.0, 4.8, 6.0], "RPBE": [2.3, 4.2, 5.6], "range": [1.6, 1.3, 1.1], "range_without_RPBE": [1.6, 1.3, 1.1]}}, "from_the_gas": {"about": "Of an ideal gas that is trapped at every collision, and then either leaves or takes this step, on 15 sites a nm².", "collisions_per_site_and_s_at_10_Pa": [11000.0, 9600.0, 8900.0], "log10_chance_per_collision": {"rev-vdW-DF2": [0.0, -0.1, -0.3], "r²SCAN+rVV10": [0.0, 0.0, 0.0], "optB88-vdW": [0.0, -0.2, -0.4], "RPBE": [-10.3, -9.0, -8.2], "range": [10.3, 9.0, 8.2], "range_without_RPBE": [0.0, 0.2, 0.4]}}}, "in_rev-vdW-DF2": {"apart": {"CH3CH2CH2CH3*": "no bond to the slab", "CH3CH2CH2CH2*": "C to 2 Ir; H to 1 Ir", "H*": "H to 2 Ir"}, "along_the_path": {"before": {"eV_against_the_top_on_the_structures_mesh": -0.35, "parting_C1–H3_Å": 1.13, "bonded": "no bond to the slab"}, "top": {"eV_against_the_top_on_the_structures_mesh": 0.0, "parting_C1–H3_Å": 1.52, "bonded": "C to 1 Ir; H to 1 Ir"}, "after": {"eV_against_the_top_on_the_structures_mesh": -0.51, "parting_C1–H3_Å": 2.51, "bonded": "C to 1 Ir; H to 2 Ir"}}, "at_the_top": {"bonds_to_the_slab_Å": {"C1–Ir(s)": [2.27], "H3–Ir(s)": [1.63]}, "own_bonds_Å": {"C1–C5": 1.52, "C5–C8": 1.52, "C8–H10": 1.15, "C8–C11": 1.52}, "bader_charge_e": 0.09, "bader_charges_e": {"C1": -0.12, "C5": 0.05, "C8": 0.04, "C11": 0.03}, "work_function_eV": {"clean": 5.53, "with_it": 4.7}, "d_band_centre_of_the_bonded_atoms_when_clean_eV": -1.9, "largest_move_of_a_slab_atom_Å": 0.09, "wavenumbers_cm-1": "792i 26 63 84 101 179 200 255 265 330 420 480 658 732 830 867 966 1016 1026 1048 1130 1156 1189 1235 1277 1314 1341 1362 1394 1407 1434 1439 2078 2407 2877 2918 2926 2929 2946 2964 2989 3007", "structure_Å": "C1 0.00 0.00 2.16; H2 -0.26 -0.61 3.05; H3 -1.20 -0.76 1.62; H4 1.05 -0.23 1.93; C5 -0.22 1.48 2.44; H6 0.16 2.08 1.59; H7 0.41 1.74 3.31; C8 -1.65 1.89 2.75; H9 -2.06 1.30 3.59; H10 -2.32 1.60 1.87; C11 -1.83 3.38 2.97; H12 -2.88 3.64 3.13; H13 -1.47 3.95 2.10; H14 -1.25 3.71 3.85; Ir(s) -0.68 -0.61 0.08"}}, "notes": ["In RPBE the reactant lies above the free molecule at this structure, so that method's rates here mean little.", "No barrier was sought between the gas and its adsorbed state."], "run_times": ["a search for a fragment's poses with the learned potential PET-MAD (86 atoms): 464 s on 16 vCPUs (AMD EPYC).", "a search for a step's saddles with the learned potential PET-MAD (86 atoms): 1,645 s on 16 vCPUs (Intel Xeon).", "rev-vdW-DF2 search for a saddle and its ends in our DFT code, with the learned potential PET-MAD choosing the steps, 2 runs (86 atoms): 374 to 2,155 s each on 16 vCPUs (AMD EPYC, Intel Xeon).", "rev-vdW-DF2 relaxation of a slab in our DFT code (72 atoms): 37 s on 16 vCPUs (AMD EPYC).", "rev-vdW-DF2 single point on a slab in our DFT code, with a search for lower electronic states, 3 runs (72 to 86 atoms): 43 to 546 s each on 16 vCPUs (AMD EPYC).", "r²SCAN+rVV10 single point on a slab in our DFT code, with a search for lower electronic states, 2 runs (72 to 86 atoms): 302 to 434 s each on 16 vCPUs (AMD EPYC, Intel Xeon).", "optB88-vdW single point on a slab in our DFT code, with a search for lower electronic states, 2 runs (72 to 86 atoms): 76 to 101 s each on 16 vCPUs (AMD EPYC, Intel Xeon).", "RPBE single point on a slab in our DFT code, with a search for lower electronic states, 2 runs (72 to 86 atoms): 53 to 63 s each on 16 vCPUs (AMD EPYC).", "searches for saddles and their ends with a learned potential, and not DFT (86 atoms): 16 s on one shared H100.", "rev-vdW-DF2 force constants of an adsorbate by finite differences in our DFT code, 3 runs (86 atoms): 488 to 1,087 s each on 16 vCPUs (AMD EPYC, Intel Xeon)."]}